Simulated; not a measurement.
{"formula": "SrNbIr", "space_group": "P4/nmm", "property": "electric field gradients and quadrupole couplings", "method": {"name": "r²SCAN", "program": "dft", "known_error": "These runs use's own PAW data, which differ from the ground state's."}, "notes": ["The gradients are for atoms at rest. Vzz is the tensor's principal value of largest size. A coupling is the size of eQVzz/h, for the isotope's tabulated quadrupole moment Q (Stone, IAEA, INDC(NDS)-0833, 2021).", "Spin–orbit coupling is left out, which can move the gradients at and beside Ir. In our tests it moved some heavy elements' by next to nothing, and Bi's in Bi₂Se₃ by over half."], "caution": "Some of these results are doubtful; see the notes after them.", "structure": {"origin_choice": 2, "cell": {"a": 4.561, "c": 7.346}, "sites": [["Sr", "2c", 0.25, 0.25, 0.3548], ["Nb", "2a", 0.75, 0.25, 0], ["Ir", "2c", 0.25, 0.25, 0.8379]], "relaxed_in": "r²SCAN", "starting_structure": "a calculated one from the Alexandria database"}, "values": {"sites": {"Sr": {"Vzz_1e21_V_per_m2": -1.71, "asymmetry": 0.0, "isotope": "87Sr", "quadrupole_coupling_size_MHz": 12.6, "highest_NQR_line_MHz": 2.11}, "Nb": {"Vzz_1e21_V_per_m2": 7.88, "asymmetry": 0.0, "isotope": "93Nb", "quadrupole_coupling_size_MHz": 61.0, "highest_NQR_line_MHz": 10.2}, "Ir": {"Vzz_1e21_V_per_m2": -13.7, "asymmetry": 0.0, "Vzz_axis": "along c", "isotope": "191Ir", "quadrupole_coupling_size_MHz": 270, "highest_NQR_line_MHz": 135}}}, "ground_state": {"method": "r²SCAN", "program": "dft", "energy_above_hull_meV_per_atom": 14, "magnetic_order": "none"}, "notes_on_the_results": {"notes": ["By Löwdin's projections in the DFT code, Ir's d orbitals hold 7.93 electrons, and dxy + dx²−y² − (dxz + dyz)/2 − dz² is −0.16, with z along the axis of Vzz. These counts move charge from anions to cations, so they compare only between sites with like neighbours, and to about 0.03 electron. A positive imbalance makes Vzz more positive, but uneven p orbitals, which aren't counted, often outweigh it.", "The gradient at Ir is less sure than the known error says.", "At Sr and Nb, a coarser mesh of k-points may change the gradient by up to a quarter, or by 0.04 × 10²¹ V/m² where it is small."]}, "run_times": {"this_property": ["r²SCAN single point with electric field gradients (6 atoms, 2,592 k-points): 42 s on 4 vCPUs (Intel Xeon).", "r²SCAN single point with electric field gradients on a coarser k-mesh as a check (6 atoms, 1,210 k-points): 26 s on 4 vCPUs (Intel Xeon).", "r²SCAN single point (6 atoms, 576 k-points): 19 s on 4 vCPUs (AMD EPYC).", "Together these used 5.8 vCPU-minutes."]}}